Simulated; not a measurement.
{"formula": "AgBiGe2O6", "space_group": "C2/c", "property": "effective masses", "method": {"name": "r²SCAN without spin–orbit coupling or phonons, as the bare bands' conductivity masses, averaged over each edge's carriers at 300 K", "program": "The DFT code and BoltzTraP2 26.3.1"}, "notes": ["A carrier's mass is the harmonic mean over directions.", "The distance to the next band is the least at one k-point, among the states within 0.1 eV of the edge.", "Spin–orbit coupling on its heavy atoms can change the masses markedly.", "Coordinates of k are in the reciprocal axes of the conventional cell.", "The remaining notes are on the crystal's structure and ground state.", "r²SCAN puts Cu's and Ag's filled d levels too high, so such a compound's gap is typically 0.8 to 1.5 eV too narrow, and can close.", "With spin–orbit coupling a gap in r²SCAN is usually too narrow, so it needn't be nearer the real one than the gap without."], "caution": "Some of these results are doubtful; see the notes after them.", "structure": {"cell": {"a": 10.619, "b": 10.027, "c": 5.637, "beta": 106.53}, "sites": [["Ag", "4e", 0, 0.1983, 0.25], ["Bi", "4e", 0, 0.6199, 0.25], ["Ge", "8f", 0.2042, 0.0792, 0.7424], ["O", "8f", 0.1245, 0.4302, 0.1581], ["O", "8f", 0.1372, 0.2335, 0.6386], ["O", "8f", 0.1418, 0.0345, 0.9934]], "relaxed_in": "r²SCAN", "starting_structure": "a calculated one from the Alexandria database"}, "values": {"electron_mass_mₑ": 1.1, "electron_masses_by_direction_mₑ": {"at 7° from c": 0.54, "at 7° from the normal to the bc plane": 1.8, "along b": 3.0}, "electron_density_of_states_mass_mₑ": 2.0, "effective_density_of_conduction_states_at_300_K_per_cm3": 7.2e+19, "conduction_bottom_at": "near k = (0.63, 0, −0.05)", "distance_to_the_next_conduction_band_eV": 0.37, "hole_mass_mₑ": 3.6, "hole_masses_by_direction_mₑ": {"at 28° from [101]": 2.5, "along b": 4.2, "at 7° from [10−1]": 5.3}, "hole_density_of_states_mass_mₑ": 3.8, "effective_density_of_valence_states_at_300_K_per_cm3": 1.8e+20, "valence_top_at": "Γ", "distance_to_the_next_valence_band_eV": 0.13}, "ground_state": {"method": "r²SCAN", "program": "dft", "energy_above_hull_meV_per_atom": 61, "magnetic_order": "none"}, "notes_on_the_results": {"on_the_method": {"known_error": "We have no test on bands as narrow as its holes', whose masses depend strongly on the functional, and whose real carriers often hop as small polarons."}}, "run_times": {"this_property": ["r²SCAN single point with band energies, 5 runs (20 atoms, 36 k-points): from 12 s (bands at 60 k-points) to 25 s (bands at 282 k-points) on 16 vCPUs (AMD EPYC), summing to 93 s.", "r²SCAN single point with band energies, 2 runs (20 atoms, 36 k-points): 15 s (bands at 1 k-point) and 20 s (bands at 9 k-points) on 4 vCPUs (AMD EPYC).", "BoltzTraP2, band interpolation and Boltzmann transport (20 atoms, 5 bands, 565 irreducible k-points): 39 s on 4 vCPUs (AMD EPYC).", "Together these used 30 vCPU-minutes."]}}